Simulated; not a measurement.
{"formula": "BeCl2", "space_group": "Ibam", "property": "Bader charges", "method": {"name": "r²SCAN+rVV10, with Bader's analysis of the density", "program": "our DFT code", "known_error": "In our tests on over 100 crystals, our DFT code's and VASP's mean charges of an element differed by 0.01 e in the median, and by about 0.3 e at most, in perchlorates, where our DFT code's match a calculation with all the electrons."}, "notes": ["A Bader charge is not an oxidation state: in a salt it's usually smaller, and in an alloy it also counts how the atoms share the space.", "Our own script averages the atoms' charges, and gives any maximum of the density on a bond between two like atoms of a non-metal or metalloid to those atoms.", "The remaining notes are on the crystal's structure and ground state.", "A real form can lie above another if it is made at high pressure or temperature. DFT can also misrank two forms, as r²SCAN puts rutile above anatase, and hcp Co above bcc.", "The gap of a halide in r²SCAN+rVV10 is typically 25 to 35% too narrow, by our tests."], "caution": "The crystal's structure or ground state is in some doubt; see the notes after the results.", "values": {"mean_charges_e": {"Be": 1.72, "Cl": -0.86}, "mean_basin_volumes_Å3": {"Be": 1.8, "Cl": 31.6}}, "structure": {"cell": {"a": 5.155, "b": 9.693, "c": 5.204}, "sites": [["Be", "4a", 0, 0, 0.25], ["Cl", "8j", 0.2129, 0.1135, 0]], "relaxed_in": "r²SCAN+rVV10", "starting_structure": "a measured one from the Crystallography Open Database"}, "ground_state": {"method": "r²SCAN+rVV10", "program": "our DFT code", "energy_above_hull_meV_per_atom": 16, "magnetic_order": "none"}, "notes_on_the_results": {"notes": ["The remaining notes are on the crystal's structure and ground state.", "The crystal lies 16 meV per atom above another structure of this formula, a measured one (COD 1526854) in space group I4_1/acd."]}, "run_times": {"this_property": ["Our DFT code, r²SCAN+rVV10 single point with Bader charges (6 atoms, 300 k-points): 14 s on 4 vCPUs (AMD EPYC)."]}}